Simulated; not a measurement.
{"step": "SiIN(CH3)2* → SiN(CH3)2* + I*", "face": "C49-TiSi₂(021)", "about": "Part of a network of reactions for the thermal atomic layer deposition of TiSi2 on itself. The slab was cut from the crystal at rev-vdW-DF2's lattice (a = 3.537, b = 13.585, c = 3.572 Å), and is 8.6 Å thick, with its lowest 56% of atoms held and Si outermost. In rev-vdW-DF2 it had the lowest surface energy, by only 0.1%, of 34 endings of 9 low-index faces that aren't polar, each in its smallest cell, at chemical potentials midway between those of the film's equilibria with its two neighbouring solids. In rev-vdW-DF2's tests of this slab with Cl, CO and an adatom, a finer k-mesh than the energies' moved an energy of adsorption by up to 0.010 eV (0.7%), a wider cell (where the site was the same) by 0.01 eV (0.8%), and more held layers by 0.04 eV (3.3%), where the percentages are of those energies' mean size. By rev-vdW-DF2's static energies this ending would take up more Si even at the film's Si-poor limit, so a lone fragment here binds to a face that would probably be partly covered. The solid TiSi2 of a cycle's reactions is the usual form, against which this one's static energy is -0.015 eV an atom in rev-vdW-DF2. The film is taken to be this form of the crystal, though it may grow in another, or be amorphous.", "method": "Plane-wave PAW DFT in our DFT code. rev-vdW-DF2 made the structures and vibrations, from starts that learned potentials proposed, and r²SCAN+rVV10, optB88-vdW and RPBE are single points on those structures. optB88-vdW is close kin to rev-vdW-DF2, so their agreement shows little, and RPBE has no dispersion, so it binds large fragments too weakly. A star marks what is adsorbed. Each fragment is alone in its cell on a clean face, where a film that grows is crowded and rough. Energies are electronic, with no zero-point energy unless they say so. The slab is Ti30Si60, with its lowest 50 atoms held, in a cell of 1.36 nm² by 25 Å, with a dipole correction. Its k-mesh is 2×2 shifted for structures and 3×3 for energies, which are extrapolated from a Gaussian smearing of 0.2 eV. Each energy had a search for lower electronic states. rev-vdW-DF2's also tested for a magnet, and the other methods have spin only where it found one. Wavenumbers are with the slab held still, so by the reduced mass the stretch of a bond to one of its atoms is too low, by up to about half where that atom is much the lighter. Reactants and products are each at their lowest found, and apart, from runs that aren't among those timed here. Atoms count as bonded within 1.22 times the sum of their covalent radii plus 0.1 Å, and hollows of different stacking aren't told apart.", "search": "The learned potential PET-MAD began 18 scans and 40 guesses with the bonds half made, and refined the lowest, which it also tried at 24 other places. Another learned potential climbed from 32 copies of the lowest tops. DFT tried 4 of the lowest paths, and a lower one may exist. Moves between sites and conformers are taken to be faster than the step. One calculator jumped between all these structures, which is the likely cause of any warning on its trajectory's energy.", "known_errors": ["Against 15 barriers of small molecules on Ru, Rh, Ir and NiAl, derived from measurements (three are those of functionals that match molecular beams, one of them RPBE), the mean absolute error was 0.41 eV (46% of the mean size) in rev-vdW-DF2, 0.50 (55%) in r²SCAN+rVV10, 0.35 (39%) in optB88-vdW and 0.16 (18%) in RPBE. On average rev-vdW-DF2 put the 7 from the gas 0.56 eV (77%) too low, the 5 splittings on the surface 0.29 eV (31%) too low and the 3 recombinations 0.28 eV (22%) too high. In rev-vdW-DF2, 29 differences between them of over 0.2 eV (0.87 on average) were 58% off, and 86% had the right sign. So rev-vdW-DF2 missed our pass mark (0.2 eV and 25%, with differences under 50% off and 85% right in sign). RPBE met it. Trends between faces are barely tested. No measured case had a halogen, a precursor or a large ligand, or was on Mo or a silicide.", "A random 162 steps were searched again on PET-MAD alone, about three times as hard and from another seed. In rev-vdW-DF2 its top was over 0.1 eV lower (about 14% of a typical barrier) in 24, and that much higher in 11. Only 10 of the lower ones were converged saddles that lead to the products, and those were at most 0.5 eV lower.", "As a test of the program alone, VASP made r²SCAN+rVV10 single points on the same structures for 1099 steps of smaller fragments without spin. Its barriers differed from our DFT code's by a mean 0.004 eV (0.6% of their mean size), and by at most 0.03."], "outcome": "The top is a saddle that was converged on DFT's forces, with a negative curvature along its mode. DFT relaxations from its two sides gave the structures before and after it. Those could stop at 0.05 eV/Å, so either may be a shelf and no true minimum.", "top_above_the_reactants_eV": {"rev-vdW-DF2": 0.32, "r²SCAN+rVV10": 0.31, "optB88-vdW": 0.3, "RPBE": 0.14, "range": "0.18 eV, 67% of their mean size (0.02 eV without RPBE)"}, "reaction_energy_eV": {"rev-vdW-DF2": -0.61, "r²SCAN+rVV10": -0.68, "optB88-vdW": -0.53, "RPBE": -0.68, "range": "0.15 eV, 24% of their mean size (0.15 eV without RPBE)", "signs": "agree"}, "rates": {"about": "By transition-state theory, at kT/h over the highest in free energy of the top and the two sides, with no tunnelling, diffusion or count of equivalent paths. Where two fragments meet, a constant is per site, and is to be multiplied by both coverages. The adsorbate's atoms vibrate harmonically on a rigid slab, with imaginary modes and those under 50 cm⁻¹ raised to that, which understates the entropy of what is loosely bound.", "°C": [200, 300, 400], "forward": {"rev-vdW-DF2_zero_point_change_to_the_top_eV": -0.04, "rev-vdW-DF2_prefactor_over_the_top_at_300_°C_per_s": "1.0e+14", "log10_rate_constant_per_s": {"rev-vdW-DF2": [10.9, 11.5, 11.9], "r²SCAN+rVV10": [11.0, 11.6, 12.0], "optB88-vdW": [11.2, 11.7, 12.1], "RPBE": [12.8, 13.1, 13.1], "range": [1.9, 1.6, 1.2], "range_without_RPBE": [0.3, 0.2, 0.2]}}, "backward": {"rev-vdW-DF2_zero_point_change_to_the_top_eV": 0.0, "rev-vdW-DF2_prefactor_over_the_top_at_300_°C_per_s": "3.3e+12", "log10_rate_constant_per_s": {"rev-vdW-DF2": [2.6, 4.3, 5.5], "r²SCAN+rVV10": [2.0, 3.8, 5.1], "optB88-vdW": [3.7, 5.2, 6.3], "RPBE": [3.7, 5.2, 6.2], "range": [1.7, 1.4, 1.2], "range_without_RPBE": [1.7, 1.4, 1.2]}}}, "in_rev-vdW-DF2": {"apart": {"SiIN(CH3)2*": "N to 1 Si; Si to 2 Si and 1 Ti", "SiN(CH3)2*": "Si to 4 Si and 2 Ti", "I*": "I to 1 Si and 1 Ti"}, "along_the_path": {"before": {"eV_against_the_top_on_the_structures_mesh": -0.13, "parting_Si10–I11_Å": 2.58, "bonded": "Si to 2 Si"}, "top": {"eV_against_the_top_on_the_structures_mesh": 0.0, "parting_Si10–I11_Å": 3.07, "bonded": "Si to 2 Si; I to 1 Si"}, "after": {"eV_against_the_top_on_the_structures_mesh": -0.48, "parting_Si10–I11_Å": 4.87, "bonded": "Si to 4 Si and 2 Ti; I to 1 Si"}}, "at_the_top": {"bonds_to_the_slab_Å": {"Si10–Si(s)": [2.33, 2.35], "I11–Si(s)": [2.78]}, "own_bonds_Å": {"C1–N5": 1.46, "N5–C6": 1.46, "N5–Si10": 1.7, "Si10–I11": 3.07}, "bader_charge_e": -0.23, "bader_charges_e": {"C1": 0.34, "N5": -1.47, "C6": 0.34, "Si10": 0.87, "I11": -0.4}, "work_function_eV": {"clean": 4.95, "with_it": 4.5}, "largest_move_of_a_slab_atom_Å": 0.17, "wavenumbers_cm-1": "72i 29 42 50 63 66 90 152 170 202 214 275 371 379 678 973 1048 1071 1119 1157 1272 1394 1416 1418 1428 1440 1462 2892 2897 2939 2947 3003 3003", "structure_Å": "C1 0.00 0.00 3.11; H2 -0.84 0.35 2.49; H3 0.73 0.82 3.19; H4 -0.38 -0.23 4.12; N5 0.62 -1.17 2.50; C6 1.78 -1.69 3.22; H7 2.55 -0.90 3.32; H8 2.21 -2.54 2.69; H9 1.49 -2.02 4.24; Si10 0.03 -1.93 1.10; I11 -0.99 -4.45 2.51; Si(s) 1.14 -3.32 -0.40; Si(s) -1.56 -0.98 -0.35; Si(s) -1.11 -5.80 0.08"}}, "run_times": ["a search for a fragment's poses with the learned potential PET-MAD (101 atoms): 644 s on 16 vCPUs (AMD EPYC).", "a search for a step's saddles with the learned potential PET-MAD (101 atoms): 1,850 s on 16 vCPUs (Intel Xeon).", "rev-vdW-DF2 search for a saddle and its ends in our DFT code, with the learned potential PET-MAD choosing the steps, 2 runs (101 atoms): 438 to 1,226 s each on 16 vCPUs (AMD EPYC).", "rev-vdW-DF2 relaxation of a slab in our DFT code (90 atoms): 52 s on 16 vCPUs (Intel Xeon).", "rev-vdW-DF2 single point on a slab in our DFT code, with a search for lower electronic states, 3 runs (90 to 101 atoms): 31 to 283 s each on 16 vCPUs (AMD EPYC, Intel Xeon).", "r²SCAN+rVV10 single point on a slab in our DFT code, with a search for lower electronic states, 2 runs (90 to 101 atoms): 119 to 351 s each on 16 vCPUs (AMD EPYC, Intel Xeon).", "optB88-vdW single point on a slab in our DFT code, with a search for lower electronic states, 2 runs (90 to 101 atoms): 33 to 65 s each on 16 vCPUs (AMD EPYC).", "RPBE single point on a slab in our DFT code, with a search for lower electronic states, 2 runs (90 to 101 atoms): 44 to 46 s each on 16 vCPUs (AMD EPYC).", "searches for saddles and their ends with a learned potential, and not DFT (101 atoms): 26 s on one shared H100.", "rev-vdW-DF2 force constants of an adsorbate by finite differences in our DFT code, 2 runs (101 atoms): 606 to 1,705 s each on 16 vCPUs (Intel Xeon)."]}